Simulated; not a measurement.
{"formula": "Ag2SnTeS2", "space_group": "Imm2", "property": "Seebeck coefficient against doping and temperature", "of": {"carriers": "electrons"}, "method": {"name": "Boltzmann equation at a constant relaxation time, on HSE06's bands with spin–orbit coupling, as our own script fitted them to its levels and r²SCAN's", "program": "The DFT code and BoltzTraP2 26.3.1", "known_error": "In our tests on 16 doped crystals with gaps under 1 eV in r²SCAN, it missed 66 measured coefficients by 20 μV/K in the median, and nine in ten by under 70."}, "notes": ["BoltzTraP2 interpolated the bands from 262 k-points that symmetry leaves distinct, and misses further points near the edges by about 2 meV.", "Each mass is that of one parabolic band with as many electrons and the same conductivity or Seebeck coefficient.", "The values without an axis are for grains of all orientations side by side.", "While one sign of carrier conducts, the coefficient depends on how the relaxation time changes with energy, and not on its length. The second set of values has scattering in proportion to the density of states, which in doped crystals missed measurements by more, nearly always falling short, and sometimes had the wrong sign.", "Doping only moves the Fermi level in the static crystal's bands, which is crude at 10²¹ per cm³. Phonon drag and polarons are left out, and whether the crystal can be so doped or so heated isn't calculated.", "The remaining notes are on the crystal's structure and ground state.", "r²SCAN+rVV10 puts Cu's and Ag's filled d levels too high, so such a compound's gap is typically 0.6 to 1.1 eV too narrow, and can close."], "caution": "Some of these results are doubtful; see the notes after them.", "structure": {"cell": {"a": 4.295, "b": 12.346, "c": 6.053}, "sites": [["Ag", "4d", 0, 0.3155, 0], ["Sn", "2a", 0, 0, 0.0825], ["Te", "2b", 0, 0.5, 0.284], ["S", "4d", 0, 0.1661, 0.286]], "relaxed_in": "r²SCAN+rVV10", "starting_structure": "a calculated one, made by putting other elements into a structure from the Materials Project or the Crystallography Open Database and relaxing it with the learned potential PET-OMat"}, "values": {"net_doping_per_cm3": [1e+18, 1e+19, 1e+20, 1e+21], "seebeck_coefficient_microvolt_per_K": {"300 K": [-249, -92, -38, null], "600 K": [-344, -166, -87, null], "900 K": [-417, -237, -135, null]}, "seebeck_coefficient_with_scattering_by_density_of_states_microvolt_per_K": {"300 K": [-201, -51, 23, null], "600 K": [-281, -103, 17, null], "900 K": [-335, -148, -5, null]}, "seebeck_coefficient_by_axis_microvolt_per_K": {"a": {"300 K": [-254, -96, -46, null], "600 K": [-352, -174, -108, null], "900 K": [-435, -258, -166, null]}, "b": {"300 K": [-248, -89, -26, null], "600 K": [-337, -157, -57, null], "900 K": [-400, -214, -92, null]}, "c": {"300 K": [-244, -90, -32, null], "600 K": [-338, -160, -67, null], "900 K": [-403, -221, -102, null]}}, "conductivity_over_relaxation_time_1e18_per_ohm_m_s": {"300 K": [0.18, 1.6, 10, null], "600 K": [0.16, 1.5, 9.8, null], "900 K": [0.14, 1.3, 9.1, null]}, "conductivity_over_relaxation_time_by_axis_1e18_per_ohm_m_s": {"a": {"300 K": [0.22, 2.1, 15, null], "600 K": [0.2, 2.0, 15, null], "900 K": [0.19, 1.8, 15, null]}, "b": {"300 K": [0.12, 1.1, 5.7, null], "600 K": [0.11, 0.98, 5.3, null], "900 K": [0.088, 0.8, 4.6, null]}, "c": {"300 K": [0.19, 1.6, 9.5, null], "600 K": [0.16, 1.5, 8.8, null], "900 K": [0.14, 1.2, 7.7, null]}}, "undoped_seebeck_coefficient_microvolt_per_K": {"600 K": -434, "900 K": -306}, "undoped_seebeck_coefficient_with_scattering_by_density_of_states_microvolt_per_K": {"600 K": -782, "900 K": -521}, "undoped_seebeck_coefficient_by_axis_microvolt_per_K": {"a": {"600 K": -266, "900 K": -232}, "b": {"600 K": -787, "900 K": -512}, "c": {"600 K": -482, "900 K": -305}}, "undoped_conductivity_over_relaxation_time_1e18_per_ohm_m_s": {"600 K": 0.00039, "900 K": 0.015}, "undoped_conductivity_over_relaxation_time_by_axis_1e18_per_ohm_m_s": {"a": {"600 K": 0.00056, "900 K": 0.023}, "b": {"600 K": 0.00021, "900 K": 0.0082}, "c": {"600 K": 0.00039, "900 K": 0.015}}, "undoped_carriers_of_each_sign_per_cm3": {"600 K": 1900000000000000.0, "900 K": 8.7e+16}, "fermi_level_above_the_conduction_band_bottom_eV": {"300 K": [-0.01, 0.1, 0.37, null], "600 K": [-0.08, 0.07, 0.34, null], "900 K": [-0.18, 0.02, 0.29, null]}, "conductivity_mass_in_electron_masses": {"300 K": [0.16, 0.18, 0.28, null], "600 K": [0.18, 0.19, 0.29, null], "900 K": [0.21, 0.22, 0.31, null]}, "seebeck_mass_in_electron_masses": {"300 K": [0.15, 0.15, 0.27, null], "600 K": [0.16, 0.16, 0.33, null], "900 K": [0.19, 0.2, 0.38, null]}, "highest_power_factor_over_relaxation_time_1e10_W_per_m_K2_s": {"300 K": 5.3, "600 K": 18, "900 K": 32}, "doping_at_that_power_factor_per_cm3": {"300 K": 3e+20, "600 K": 3e+20, "900 K": 4e+20}, "seebeck_coefficient_at_that_power_factor_microvolt_per_K": {"300 K": -49, "600 K": -85, "900 K": -108}, "with_a_coefficient_of_at_least_100_microvolt_per_K": {"highest_power_factor_over_relaxation_time_1e10_W_per_m_K2_s": {"300 K": 1.4, "600 K": 4.5}, "doping_at_that_power_factor_per_cm3": {"300 K": 5e+18, "600 K": 4e+19}, "seebeck_coefficient_at_that_power_factor_microvolt_per_K": {"300 K": -135, "600 K": -100}}, "gap_of_these_bands_eV": 0.94}, "ground_state": {"method": "r²SCAN+rVV10", "program": "dft", "energy_above_hull_meV_per_atom": 67, "magnetic_order": "none"}, "notes_on_the_results": {"notes": ["The bands are r²SCAN's, corrected by a fit to HSE06's own levels at 51 k-points. Near the edges the fit misses a point that is left out of it by about 4 meV, on average.", "The bands have a gap of 0.94 eV, against a gap of 0.38 eV in r²SCAN with spin–orbit coupling. HSE06 was made self-consistent on a thin k-mesh, which can widen a narrow gap by about 0.05 eV.", "Within 0.3 eV of their bottom, the conduction bands have minima at Γ (one valley).", "The undoped values hang on the gap, and the coefficient above all on the assumption that electrons and holes have the same relaxation time. At 600 and 900 K they hold only for a perfect crystal, since a real one's defects can outnumber so few carriers. At 300 K the gap is too wide for the sums to give them.", "A null Seebeck coefficient at one doping is where the Fermi level would lie over 0.5 eV beyond the gap, which wasn't calculated.", "The highest power factor is sought among the dopings of 10¹⁷ to 10²¹ per cm³ that give the coefficient the carriers' own sign, and leave the Fermi level within 0.5 eV of the gap. At 300, 600 and 900 K it is still rising at one of those limits. At 300 and 600 K its coefficient is under 100 μV/K in size, so the carriers' own conduction of heat would leave a poor thermoelectric."]}, "run_times": {"this_property": ["r²SCAN single point, 2 runs (6 atoms): 9 s (72 k-points) and 19 s (243 k-points) on 4 vCPUs.", "r²SCAN single point with band energies, 4 runs (6 atoms, 135 k-points): from 8 s (bands at 8 k-points) to 14 s (bands at 5 k-points) on 4 vCPUs, summing to 43 s.", "r²SCAN+SOC single point with band energies, 5 runs (6 atoms, 120 k-points): from 13 s (bands at 16 k-points) to 39 s (bands at 50 k-points) on 16 vCPUs, summing to 1.9 min.", "r²SCAN+SOC single point with band energies, 2 runs (6 atoms, 120 k-points): 23 s (bands at 4 k-points) and 28 s (bands at 11 k-points) on 4 vCPUs (AMD EPYC).", "Gaussian-process model of a hybrid's correction to the bands, 3 runs: 2 to 4 s each on 4 vCPUs (AMD EPYC), summing to 9 s.", "HSE06+SOC single point with band energies, 2 runs (6 atoms, 32 k-points, light settings): 2.2 min (bands at 18 k-points) and 2.4 min (bands at 22 k-points) on 16 vCPUs (AMD EPYC).", "BoltzTraP2, band interpolation and Boltzmann transport (6 atoms, 10 bands, 262 irreducible k-points): 15 s on 4 vCPUs (AMD EPYC).", "BoltzTraP2, band interpolation and search for valleys (6 atoms, 10 bands, 262 irreducible k-points): 13 s on 4 vCPUs (AMD EPYC).", "Together these used 1.9 vCPU-hours."]}}